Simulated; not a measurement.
{"formula": "Ba4N2HCl", "space_group": "R-3m", "property": "spin–orbit splittings at the band edges", "method": {"name": "r²SCAN with spin–orbit coupling", "program": "dft", "known_error": "In our tests on 11 semiconductors with no atom heavier than tellurium, r²SCAN's split-off energies were typically 5% under the measured ones (in Carrier and Wei, arXiv:cond-mat/0403409), while its gaps are usually too narrow, and its spin splittings have had only one test against measurement (Sakano et al., arXiv:1205.3005)."}, "notes": ["The bands, and so the gap, were made self-consistent with spin–orbit coupling, with no atom moved.", "The crystal has an inversion, which with time reversal keeps every level twofold, so no band's spins are split.", "Coordinates of k are in the reciprocal axes of the conventional cell.", "The remaining notes are on the crystal's structure and ground state.", "The gap in r²SCAN+rVV10 is typically 20 to 30% too narrow, by our tests."], "structure": {"cell": {"a": 4.031, "c": 43.288}, "sites": [["Ba", "6c", 0, 0, 0.1126], ["Ba", "6c", 0, 0, 0.3773], ["N", "6c", 0, 0, 0.2548], ["H", "3a", 0, 0, 0], ["Cl", "3b", 0, 0, 0.5]], "relaxed_in": "r²SCAN+rVV10", "starting_structure": "a calculated one, made by putting other elements into a structure from the Materials Project or the Crystallography Open Database and relaxing it with the learned potential PET-OMat"}, "values": {"r²SCAN_gap_without_the_coupling_eV": 1.28, "r²SCAN_gap_with_the_coupling_eV": 1.26, "valence_top_at": "zone-boundary point k = (0.5, 0, 0.5)", "conduction_bottom_at": "zone-boundary point k = (0, 0.5, 1)", "valence_spin_splitting_meV": 0, "valence_spin_splitting_coefficient_α_eV_Å": 0, "conduction_spin_splitting_meV": 0, "conduction_spin_splitting_coefficient_α_eV_Å": 0}, "ground_state": {"method": "r²SCAN+rVV10", "program": "dft", "energy_above_hull_meV_per_atom": 11, "magnetic_order": "none"}, "notes_on_the_results": {"notes": ["Without the coupling, neither edge is a threefold level that lies clear of the other bands, so no split-off energy is given."]}, "run_times": {"this_property": ["r²SCAN single point, 2 runs (8 atoms): 8 s (64 k-points) and 9 s (200 k-points) on 4 vCPUs (Intel Xeon).", "r²SCAN single point with band energies, 3 runs (8 atoms, 64 k-points): from 12 s (bands at 50 k-points) to 14 s (bands at 43 k-points) on 4 vCPUs (Intel Xeon), summing to 39 s.", "r²SCAN+SOC single point with band energies (8 atoms, 64 k-points, with a search for the band edges over many further k-points): 25 s on 16 vCPUs (Intel Xeon).", "Together these used 10 vCPU-minutes."]}}